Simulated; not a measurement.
{"formula": "K2Hg3Si2S8", "space_group": "C2", "property": "band gap", "method": {"name": "HSE06, without phonons or spin–orbit coupling, but for the values that name the coupling", "program": "dft", "known_error": "In our tests on 150 semiconductors to which it gave 1 to 4 eV, HSE06 missed the measured gap by 0.3 eV on average, and was up to about 1 eV too narrow in ionic ones."}, "notes": ["The change that spin–orbit coupling makes to the gap is from HSE06 made self-consistent with it.", "Coordinates of k are in the reciprocal axes of the conventional cell."], "values": {"band_gap_eV": 2.43, "gap_type": "indirect", "valence_top_at": "zone-boundary point k = (1, 0, 0)", "conduction_bottom_at": "Γ", "least_direct_gap_eV": 3.08, "least_direct_gap_at": "zone-boundary point k = (1, 0, 0)", "band_gap_with_spin_orbit_eV": 2.43, "least_direct_gap_with_spin_orbit_eV": 3.07}, "structure": {"cell": {"a": 9.61, "b": 8.132, "c": 9.58, "beta": 93.98}, "sites": [["K", "4c", 0.2235, 0, 0.7355], ["Hg", "2a", 0, 0.321, 0], ["Hg", "2a", 0, 0.8077, 0], ["Hg", "2b", 0, 0.6363, 0.5], ["Si", "4c", 0.2345, 0.4961, 0.7674], ["S", "4c", 0.0457, 0.3551, 0.7538], ["S", "4c", 0.0817, 0.8475, 0.2431], ["S", "4c", 0.2391, 0.6363, 0.5765], ["S", "4c", 0.2507, 0.1384, 0.0506]], "relaxed_in": "r²SCAN+rVV10", "starting_structure": "a calculated one from the Open Quantum Materials Database"}, "ground_state": {"method": "r²SCAN+rVV10", "program": "dft", "energy_above_hull_meV_per_atom": 0, "band_gap_eV": 1.82, "band_gap_with_spin_orbit_eV": 1.81, "magnetic_order": "none"}, "run_times": {"this_property": ["HSE06 single point with band energies (15 atoms, 30 k-points, bands at 3 k-points): 22 s on 16 vCPUs (AMD EPYC).", "HSE06 single point (15 atoms, 12 k-points): 10 s on 16 vCPUs (AMD EPYC).", "HSE06+SOC single point (15 atoms, 12 k-points): 72 s on 16 vCPUs (Intel Xeon).", "Together these used 28 vCPU-minutes."]}}